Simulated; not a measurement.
{"formula": "Ca2Ag3Cl8", "space_group": "C2/m", "property": "Bader charges", "method": {"name": "r²SCAN+rVV10, with Bader's analysis of the density", "program": "our DFT code", "known_error": "In our tests on over 100 crystals, our DFT code's and VASP's mean charges of an element differed by 0.01 e in the median, and by about 0.3 e at most, in perchlorates, where our DFT code's match a calculation with all the electrons."}, "notes": ["Sites are numbered by element in the order of the structure's list, and are given only where an element's atoms differ by 0.05 e or more.", "A Bader charge is not an oxidation state: in a salt it's usually smaller, and in an alloy it also counts how the atoms share the space.", "Our own script averages the atoms' charges, and gives any maximum of the density on a bond between two like atoms of a non-metal or metalloid to those atoms.", "The remaining notes are on the crystal's structure and ground state.", "r²SCAN+rVV10 can choose the wrong magnetic order, or give one to a crystal that really has none."], "caution": "The crystal's structure or ground state is in some doubt; see the notes after the results.", "values": {"mean_charges_e": {"Ag": 0.72, "Ca": 1.59, "Cl": -0.67}, "charges_of_unlike_sites_e": {"Ag1": 0.6, "Ag2": 0.77, "Cl1": -0.59, "Cl2": -0.59, "Cl3": -0.74}, "mean_basin_volumes_Å3": {"Ag": 18.4, "Ca": 13.1, "Cl": 30.4}}, "structure": {"cell": {"a": 12.774, "b": 7.885, "c": 6.508, "beta": 94.02}, "sites": [["Ag", "2a", 0, 0, 0], ["Ag", "4h", 0, 0.2468, 0.5], ["Ca", "4i", 0.2667, 0, -0.0003], ["Cl", "4i", 0.1145, 0, 0.6598], ["Cl", "4i", 0.3937, 0, 0.3478], ["Cl", "8j", 0.1381, 0.2342, 0.1644]], "relaxed_in": "r²SCAN+rVV10", "starting_structure": "a calculated one from the Alexandria database"}, "ground_state": {"method": "r²SCAN+rVV10", "program": "our DFT code", "energy_above_hull_meV_per_atom": 61, "magnetic_order": "antiferromagnetic"}, "notes_on_the_results": {"notes": ["The remaining notes are on the crystal's structure and ground state.", "In r²SCAN+rVV10, a gap as narrow as this crystal's is often half the real one, or less."]}, "run_times": {"this_property": ["Our DFT code, r²SCAN+rVV10 single point with Bader charges (26 atoms, 192 k-points, spin-polarised): 7.2 min on 16 vCPUs (Intel Xeon)."]}}